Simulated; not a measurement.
{"formula": "Ca(OH)I", "space_group": "C2/m", "property": "spin–orbit splittings at the band edges", "method": {"name": "r²SCAN with spin–orbit coupling", "program": "dft", "known_error": "In our tests on 11 semiconductors with no atom heavier than tellurium, r²SCAN's split-off energies were typically 5% under the measured ones (in Carrier and Wei, arXiv:cond-mat/0403409), while its gaps are usually too narrow, and its spin splittings have had only one test against measurement (Sakano et al., arXiv:1205.3005)."}, "notes": ["The bands, and so the gap, were made self-consistent with spin–orbit coupling, with no atom moved.", "The crystal has an inversion, which with time reversal keeps every level twofold, so no band's spins are split.", "Coordinates of k are in the reciprocal axes of the conventional cell.", "The remaining notes are on the crystal's structure and ground state.", "The gap in r²SCAN+rVV10 is typically 20 to 30% too narrow, by our tests."], "caution": "The crystal's structure or ground state is in some doubt; see the notes after the results.", "values": {"r²SCAN_gap_without_the_coupling_eV": 4.58, "r²SCAN_gap_with_the_coupling_eV": 4.48, "valence_top_at": "zone-boundary point k = (1, 0, −0.5)", "conduction_bottom_at": "Γ", "valence_spin_splitting_meV": 0, "valence_spin_splitting_coefficient_α_eV_Å": 0, "conduction_spin_splitting_meV": 0, "conduction_spin_splitting_coefficient_α_eV_Å": 0}, "structure": {"cell": {"a": 11.903, "b": 4.137, "c": 7.06, "beta": 108.7}, "sites": [["Ca", "4i", 0.2083, 0, 0.2857], ["O", "4i", 0.3373, 0, 0.6109], ["H", "4i", 0.4211, 0, 0.6266], ["I", "4i", 0.0995, 0, 0.8066]], "relaxed_in": "r²SCAN+rVV10", "starting_structure": "a calculated one, made by putting other elements into a structure from the Materials Project or the Crystallography Open Database and relaxing it with the learned potential PET-OMat"}, "ground_state": {"method": "r²SCAN+rVV10", "program": "dft", "energy_above_hull_meV_per_atom": 0, "magnetic_order": "none"}, "notes_on_the_results": {"notes": ["Without the coupling, neither edge is a threefold level that lies clear of the other bands, so no split-off energy is given.", "The remaining notes are on the crystal's structure and ground state.", "The crystal's strongest bonds, judged by their lengths, formed layers before its relaxation, and now form a three-dimensional network."]}, "run_times": {"this_property": ["r²SCAN single point, 2 runs (8 atoms): 5 s (72 k-points) and 10 s (240 k-points) on 4 vCPUs (AMD EPYC).", "r²SCAN single point with band energies, 2 runs (8 atoms, 72 k-points): 7 s (bands at 10 k-points) and 13 s (bands at 106 k-points) on 4 vCPUs (AMD EPYC).", "r²SCAN+SOC single point with band energies (8 atoms, 72 k-points, with a search for the band edges over many further k-points): 8 s on 16 vCPUs (AMD EPYC).", "Together these used 4.5 vCPU-minutes."]}}